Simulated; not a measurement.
{"formula": "C4H4CaO6", "space_group": "C2/c", "property": "point defect", "of": {"defect": "F on O's site", "site": ["O", "8f", 0.1048, 0.4605, 0.7988]}, "method": {"name": "HSE06 supercell at one k-point, with the atoms held where r²SCAN+rVV10 left them after a search in PBEsol, and corrected for its size", "program": "VASP 6.6.1, with our DFT code for the band gap and the permittivities, and pydefect 0.10.1 for the correction"}, "notes": ["Only the nearest neighbours are listed, so longer bonds may be left out.", "The remaining notes are on the crystal's structure and ground state.", "The gap in r²SCAN+rVV10 is typically 20 to 30% too narrow, by our tests."], "caution": "Some of these results are doubtful; see the notes after them.", "values": {"host_band_gap_eV": 6.31, "stable_charges": [1, -1], "transition_levels": [{"charges": "+1/-1", "above_valence_band_eV": 2.77, "below_conduction_band_eV": 3.54}]}, "structure": {"cell": {"a": 17.462, "b": 7.839, "c": 9.404, "beta": 121.6}, "sites": [["Ca", "8f", 0.1249, 0.2308, 0.2989], ["H", "8f", 0.0745, 0.4044, 0.8511], ["H", "8f", 0.1313, 0.1044, 0.9347], ["H", "8f", 0.1549, 0.4186, 0.6509], ["H", "8f", 0.2298, 0.2237, 0.8866], ["C", "8f", 0.0262, 0.305, 0.5317], ["C", "8f", 0.1146, 0.351, 0.6906], ["C", "8f", 0.1656, 0.1863, 0.7763], ["C", "8f", 0.1886, 0.088, 0.6638], ["O", "8f", 0.0329, 0.2305, 0.419], ["O", "8f", 0.0482, 0.3393, 0.9859], ["O", "8f", 0.1048, 0.4605, 0.7988], ["O", "8f", 0.1152, 0.0805, 0.8193], ["O", "8f", 0.1695, 0.0676, 0.1419], ["O", "8f", 0.2261, 0.1683, 0.5999]], "relaxed_in": "r²SCAN+rVV10", "starting_structure": "a measured one from the Crystallography Open Database"}, "ground_state": {"method": "r²SCAN+rVV10", "program": "our DFT code", "energy_above_hull_meV_per_atom": 133, "magnetic_order": "none"}, "notes_on_the_results": {"notes": ["Charges from +1 to −1 were calculated, in a supercell of 120 atoms whose images lie 9.6 Å apart. There, at one mean-value k-point, away from Γ, VASP relaxed 13 defect structures with PBEsol, and then, with r²SCAN+rVV10, the best at each charge that the defect held. A relaxation stops, often at its first step in the second functional, once it is predicted to gain under 4 meV more in the first or 8 meV in the second, and that gain is counted. One that runs out of steps may have up to 50 meV left. The size correction (after Kumagai and Oba) uses a static permittivity of 4.7 to 5.5 by axis. Of three sites it is on the one that is lowest at a charge of +1, by 0.45 and 0.47 eV in PBEsol. Its other charges were started only there, and on another site its levels may differ. Of the six sites that O has, only three were calculated.", "VASP then ran HSE06 on three of the defect's structures and on the perfect cell, with the atoms held. Those are the states that were stable in r²SCAN or might become so, and the hybrid hasn't tested any other charge. The valence-band top is the perfect cell's highest level, moved by r²SCAN's step from its k-point to the true top, and the gap of 6.3 eV is HSE06's by our DFT code.", "As the Fermi level rises through the gap, the defect's charge goes from +1 to −1. (+1/−1) lies 2.77 eV above the valence-band top and 3.54 eV below the conduction-band bottom. It takes more than one electron at once (negative U), and there the charge 0 lies 0.65 eV higher.", "Counting from the valence-band top, the study from r²SCAN+rVV10's energies, in the same gap, has (+1/−1) at 2.63 eV.", "At a charge of +1, it has 1 C at 1.45 Å and 1 H at 1.76 Å, where O had 1 H at 1.00 Å and 1 C at 1.41 Å, and one H atom has moved 0.8 Å away from the defect's site. At a charge of −1, it has 2 H at 1.86 to 2.12 Å and 1 Ca at 2.18 Å, where O had 1 H at 1.00 Å, and lies 1.6 Å off the site, and one H atom has moved 0.8 Å off its site.", "HSE06 often makes so wide a gap too narrow, by a few tenths of an eV or, in the widest, by over 2 eV, so levels may lie further from one edge or both than is given, and one just inside the true gap may be missed."], "on_the_method": {"known_error": "Twenty donors' levels were 0.13 eV from measured ones on average, but the eight deeper than 0.1 eV were 0.3 off and the worst 1.2."}}, "run_times": {"this_property": ["Our DFT code, r²SCAN single point, 2 runs (60 atoms): 9 s (24 k-points) and 16 s (72 k-points) on 16 vCPUs (AMD EPYC).", "Our DFT code, r²SCAN single point with band energies, 4 runs (60 atoms): from 12 s (24 k-points, bands at 15 k-points) to 33 s (24 k-points, bands at 64 k-points) on 16 vCPUs, summing to 75 s.", "Our DFT code, HSE06 single point (60 atoms, 16 k-points): 1.9 min on 16 vCPUs (AMD EPYC).", "Our DFT code, r²SCAN DFPT Γ-point phonons, permittivity and Born charges with their ground state (60 atoms, 24 k-points, further k-points of its own for the field's response): 5.1 min on 16 vCPUs (Intel Xeon).", "pydefect, finite-size charge corrections, 14 runs: 2 to 3 s each on 4 vCPUs (AMD EPYC), summing to 41 s.", "Its runs, timed or not, include those on the perfect crystal, and the semilocal search for the defect's structures."]}}